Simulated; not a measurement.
{"material": "amorphous Ho₀.₉Ca₀.₁O₁.₄₅ on GaN", "family": "amorphous insulators on GaN and silicon carbide", "design": {"channel": "GaN", "host": "Ho", "guest": "Ca", "share": 0.1, "nitrogen": 0}, "what": "one periodic stack of amorphous Ho₀.₉Ca₀.₁O₁.₄₅ and GaN(0001), with two interfaces", "formula": "Ca4Ga120Ho38H18N120O70", "method": "Quenched from the melt with the learned potential PET-MAD, and partly relaxed in r²SCAN (our DFT code) with the channel's inner planes held. The barriers use this stack's line-up, HSE06 edges for the channel, and dielectric-dependent PBE0 edges for the vibrating glass. The channel is two mirrored halves, whose backs are capped with hydrogen and face each other across a gap.", "check_against_measurements": {"summary": "Barriers for holes were compared with 18 photoemission values from three groups, mostly of simple oxides on GaN. A change of insulator within one group's values was 0.63 eV off, against 1.03 eV for predicting no change, but among the metal oxides alone it was hardly better than predicting no change. Barriers for electrons failed the same check (1.6 eV off, no better than no change), and oxynitrides, the interface's own dipole and the other properties are unchecked.", "properties": {"barrier for holes": {"bar": "missed, with an error in a change of 0.63 eV, where 0.5 was allowed and predicting no change gives 1.03", "least_change_taken_as_resolved": "0.65 eV"}}, "failed": {"barrier for electrons": "an error in a change of 1.63 eV, against a bar of 0.50 and 1.60 for predicting no change"}}, "known_limit": "Against 12 measured cases on GaN and SiC, ten of this method's conduction edges were within about 0.8 eV, as often high as low. MgO's was about 3 eV too low, and that of an oxide of Al and Ti 1.5 eV too high. So a change in the barrier for electrons between insulators was no better than predicting none. Where our DFT code holds a lanthanide's 4f shell in the core, it uses pslibrary's PAW files with an added f projector. That projector was set by agreement with VASP, so a repeat in VASP isn't wholly independent.", "caveats": ["The learned potential treated Ho as Y. DFT has Ho with its 4f shell in the core, so the edges leave out any 4f levels.", "By our own rule, a cell is partly crystallised if its cations' strongest Bragg peak is over half a perfect crystal's. Glassy ones have 0.15 to 0.4 of it, and some lie between.", "The hybrid's gaps of these glasses can miss those of real films by about 2 eV either way. Silica's is 9.9 eV against a measured 8.9 (Afanas'ev and Stesmans, 2000), and MgO's barriers on GaN are 2.3 eV for holes and 0.1 for electrons, against a measured 1.2 and 2.8 (Supardan and colleagues, 2019)."], "quench_ps": 13.8, "partly_crystallised": false, "strongest_bragg_peak_of_the_cations": 0.441, "barriers_ev": {"electrons": 1.725, "holes": 0.575}, "r2scan_gap_at_one_k_point_ev": 1.968, "largest_force_left_ev_angstrom": 0.227, "structure_from_learned_potential": {"lattice_angstrom": [[9.567, 5.524, 0.0], [-9.567, 5.524, 0.0], [0.0, 0.0, 48.405]], "sites_fractional": [["Ga", 0.9999, 0.5, 0.5808], ["Ga", 0.1667, 0.8327, 0.573], ["Ga", 0.0049, 0.0019, 0.5835], ["Ga", 0.1669, 0.3293, 0.58], ["Ga", 0.336, 0.6669, 0.5792], ["Ga", 0.3374, 0.1682, 0.5817], ["Ga", 0.5016, 0.5, 0.5728], ["Ga", 0.6658, 0.8363, 0.5798], ["Ga", 0.4996, 0.9984, 0.5811], ["Ga", 0.671, 0.3336, 0.5831], ["Ga", 0.833, 0.6621, 0.5841], ["Ga", 0.8346, 0.166, 0.5729], ["N", 0.1674, 0.6654, 0.5658], ["N", 0.3347, 0.0011, 0.5664], ["N", 0.1695, 0.1638, 0.5669], ["N", 0.3329, 0.4978, 0.5656], ["N", 0.4999, 0.8347, 0.5656], ["N", 0.5051, 0.3335, 0.5668], ["N", 0.67, 0.669, 0.5671], ["N", 0.8385, 1.0, 0.5665], ["N", 0.666, 0.1658, 0.5668], ["N", 0.833, 0.4994, 0.5674], ["N", 0.997, 0.8309, 0.5677], ["N", 0.0018, 0.3343, 0.5659], ["Ga", 0.1666, 0.6651, 0.5253], ["Ga", 0.335, 0.0017, 0.5257], ["Ga", 0.1668, 0.1656, 0.5269], ["Ga", 0.332, 0.4996, 0.5252], ["Ga", 0.5, 0.8339, 0.5261], ["Ga", 0.5008, 0.3315, 0.5259], ["Ga", 0.6692, 0.6685, 0.526], ["Ga", 0.8346, 0.9988, 0.5258], ["Ga", 0.665, 0.1669, 0.5259], ["Ga", 0.8328, 0.5, 0.5272], ["Ga", 0.9974, 0.8329, 0.5264], ["Ga", 0.0017, 0.335, 0.5254], ["N", 0.0, 0.5, 0.5128], ["N", 0.1667, 0.8333, 0.5128], ["N", 0.0, 0.0, 0.5128], ["N", 0.1667, 0.3333, 0.5128], ["N", 0.3333, 0.6667, 0.5128], ["N", 0.3333, 0.1667, 0.5128], ["N", 0.5, 0.5, 0.5128], ["N", 0.6667, 0.8333, 0.5128], ["N", 0.5, 0.0, 0.5128], ["N", 0.6667, 0.3333, 0.5128], ["N", 0.8333, 0.6667, 0.5128], ["N", 0.8333, 0.1667, 0.5128], ["Ga", 0.0, 0.5, 0.4723], ["Ga", 0.1667, 0.8333, 0.4723], ["Ga", 0.0, 0.0, 0.4723], ["Ga", 0.1667, 0.3333, 0.4723], ["Ga", 0.3333, 0.6667, 0.4723], ["Ga", 0.3333, 0.1667, 0.4723], ["Ga", 0.5, 0.5, 0.4723], ["Ga", 0.6667, 0.8333, 0.4723], ["Ga", 0.5, 0.0, 0.4723], ["Ga", 0.6667, 0.3333, 0.4723], ["Ga", 0.8333, 0.6667, 0.4723], ["Ga", 0.8333, 0.1667, 0.4723], ["N", 0.1667, 0.6667, 0.4591], ["N", 0.3333, 1.0, 0.4591], ["N", 0.1667, 0.1667, 0.4591], ["N", 0.3333, 0.5, 0.4591], ["N", 0.5, 0.8333, 0.4591], ["N", 0.5, 0.3333, 0.4591], ["N", 0.6667, 0.6667, 0.4591], ["N", 0.8333, 1.0, 0.4591], ["N", 0.6667, 0.1667, 0.4591], ["N", 0.8333, 0.5, 0.4591], ["N", 0.0, 0.8333, 0.4591], ["N", 1.0, 0.3333, 0.4591], ["Ga", 0.1667, 0.6667, 0.4187], ["Ga", 0.3333, 1.0, 0.4187], ["Ga", 0.1667, 0.1667, 0.4187], ["Ga", 0.3333, 0.5, 0.4187], ["Ga", 0.5, 0.8333, 0.4187], ["Ga", 0.5, 0.3333, 0.4187], ["Ga", 0.6667, 0.6667, 0.4187], ["Ga", 0.8333, 1.0, 0.4187], ["Ga", 0.6667, 0.1667, 0.4187], ["Ga", 0.8333, 0.5, 0.4187], ["Ga", 0.0, 0.8333, 0.4187], ["Ga", 1.0, 0.3333, 0.4187], ["N", 0.0, 0.5, 0.4055], ["N", 0.1667, 0.8333, 0.4055], ["N", 0.0, 0.0, 0.4055], ["N", 0.1667, 0.3333, 0.4055], ["N", 0.3333, 0.6667, 0.4055], ["N", 0.3333, 0.1667, 0.4055], ["N", 0.5, 0.5, 0.4055], ["N", 0.6667, 0.8333, 0.4055], ["N", 0.5, 0.0, 0.4055], ["N", 0.6667, 0.3333, 0.4055], ["N", 0.8333, 0.6667, 0.4055], ["N", 0.8333, 0.1667, 0.4055], ["Ga", 0.0, 0.5, 0.365], ["Ga", 0.1667, 0.8333, 0.365], ["Ga", 0.0, 0.0, 0.365], ["Ga", 0.1667, 0.3333, 0.365], ["Ga", 0.3333, 0.6667, 0.365], ["Ga", 0.3333, 0.1667, 0.365], ["Ga", 0.5, 0.5, 0.365], ["Ga", 0.6667, 0.8333, 0.365], ["Ga", 0.5, 0.0, 0.365], ["Ga", 0.6667, 0.3333, 0.365], ["Ga", 0.8333, 0.6667, 0.365], ["Ga", 0.8333, 0.1667, 0.365], ["N", 0.1667, 0.6667, 0.3518], ["N", 0.3333, 1.0, 0.3518], ["N", 0.1667, 0.1667, 0.3518], ["N", 0.3333, 0.5, 0.3518], ["N", 0.5, 0.8333, 0.3518], ["N", 0.5, 0.3333, 0.3518], ["N", 0.6667, 0.6667, 0.3518], ["N", 0.8333, 1.0, 0.3518], ["N", 0.6667, 0.1667, 0.3518], ["N", 0.8333, 0.5, 0.3518], ["N", 0.0, 0.8333, 0.3518], ["N", 1.0, 0.3333, 0.3518], ["H", 0.3333, 1.0, 0.3307], ["H", 0.1667, 0.1667, 0.3307], ["H", 0.3333, 0.5, 0.3307], ["H", 0.5, 0.8333, 0.3307], ["H", 0.6667, 0.6667, 0.3307], ["H", 0.6667, 0.1667, 0.3307], ["H", 0.8333, 0.5, 0.3307], ["H", 0.0, 0.8333, 0.3307], ["H", 1.0, 0.3333, 0.3307], ["Ga", 0.007, 0.4994, 0.9989], ["Ga", 0.1667, 0.8343, 0.9994], ["Ga", 0.0064, 0.0024, 0.9988], ["Ga", 0.1645, 0.3295, 0.9971], ["Ga", 0.3422, 0.6715, 0.9977], ["Ga", 0.3383, 0.1733, 0.9981], ["Ga", 0.5009, 0.5018, 0.9997], ["Ga", 0.6815, 0.8284, 0.0005], ["Ga", 0.4998, 0.9992, 0.9996], ["Ga", 0.6699, 0.3316, 0.009], ["Ga", 0.8297, 0.656, 0.0021], ["Ga", 0.83, 0.1561, 0.9991], ["N", 0.1726, 0.6689, 0.0121], ["N", 0.3339, 0.0021, 0.0125], ["N", 0.1718, 0.1695, 0.0126], ["N", 0.3312, 0.499, 0.0118], ["N", 0.51, 0.8351, 0.0121], ["N", 0.5041, 0.3362, 0.0138], ["N", 0.6665, 0.6594, 0.015], ["N", 0.8405, 0.9996, 0.0139], ["N", 0.6669, 0.1626, 0.0139], ["N", 0.8407, 0.4953, 0.0149], ["N", 0.9976, 0.829, 0.0127], ["N", 0.9976, 0.3275, 0.0119], ["Ga", 0.1681, 0.6674, 0.0529], ["Ga", 0.3332, 0.0006, 0.053], ["Ga", 0.1671, 0.1674, 0.0529], ["Ga", 0.3321, 0.4997, 0.0526], ["Ga", 0.5011, 0.8328, 0.0528], ["Ga", 0.4979, 0.3336, 0.0545], ["Ga", 0.6661, 0.6658, 0.0544], ["Ga", 0.8348, 1.0, 0.0537], ["Ga", 0.6669, 0.1636, 0.0547], ["Ga", 0.8366, 0.5015, 0.0552], ["Ga", 0.0004, 0.8339, 0.0532], ["Ga", 0.0001, 0.3324, 0.0526], ["N", 0.0, 0.5, 0.0669], ["N", 0.1667, 0.8333, 0.0669], ["N", 0.0, 0.0, 0.0669], ["N", 0.1667, 0.3333, 0.0669], ["N", 0.3333, 0.6667, 0.0669], ["N", 0.3333, 0.1667, 0.0669], ["N", 0.5, 0.5, 0.0669], ["N", 0.6667, 0.8333, 0.0669], ["N", 0.5, 0.0, 0.0669], ["N", 0.6667, 0.3333, 0.0669], ["N", 0.8333, 0.6667, 0.0669], ["N", 0.8333, 0.1667, 0.0669], ["Ga", 0.0, 0.5, 0.1073], ["Ga", 0.1667, 0.8333, 0.1073], ["Ga", 0.0, 0.0, 0.1073], ["Ga", 0.1667, 0.3333, 0.1073], ["Ga", 0.3333, 0.6667, 0.1073], ["Ga", 0.3333, 0.1667, 0.1073], ["Ga", 0.5, 0.5, 0.1073], ["Ga", 0.6667, 0.8333, 0.1073], ["Ga", 0.5, 0.0, 0.1073], ["Ga", 0.6667, 0.3333, 0.1073], ["Ga", 0.8333, 0.6667, 0.1073], ["Ga", 0.8333, 0.1667, 0.1073], ["N", 0.1667, 0.6667, 0.1205], ["N", 0.3333, 1.0, 0.1205], ["N", 0.1667, 0.1667, 0.1205], ["N", 0.3333, 0.5, 0.1205], ["N", 0.5, 0.8333, 0.1205], ["N", 0.5, 0.3333, 0.1205], ["N", 0.6667, 0.6667, 0.1205], ["N", 0.8333, 1.0, 0.1205], ["N", 0.6667, 0.1667, 0.1205], ["N", 0.8333, 0.5, 0.1205], ["N", 0.0, 0.8333, 0.1205], ["N", 1.0, 0.3333, 0.1205], ["Ga", 0.1667, 0.6667, 0.161], ["Ga", 0.3333, 1.0, 0.161], ["Ga", 0.1667, 0.1667, 0.161], ["Ga", 0.3333, 0.5, 0.161], ["Ga", 0.5, 0.8333, 0.161], ["Ga", 0.5, 0.3333, 0.161], ["Ga", 0.6667, 0.6667, 0.161], ["Ga", 0.8333, 1.0, 0.161], ["Ga", 0.6667, 0.1667, 0.161], ["Ga", 0.8333, 0.5, 0.161], ["Ga", 0.0, 0.8333, 0.161], ["Ga", 1.0, 0.3333, 0.161], ["N", 0.0, 0.5, 0.1742], ["N", 0.1667, 0.8333, 0.1742], ["N", 0.0, 0.0, 0.1742], ["N", 0.1667, 0.3333, 0.1742], ["N", 0.3333, 0.6667, 0.1742], ["N", 0.3333, 0.1667, 0.1742], ["N", 0.5, 0.5, 0.1742], ["N", 0.6667, 0.8333, 0.1742], ["N", 0.5, 0.0, 0.1742], ["N", 0.6667, 0.3333, 0.1742], ["N", 0.8333, 0.6667, 0.1742], ["N", 0.8333, 0.1667, 0.1742], ["Ga", 0.0, 0.5, 0.2146], ["Ga", 0.1667, 0.8333, 0.2146], ["Ga", 0.0, 0.0, 0.2146], ["Ga", 0.1667, 0.3333, 0.2146], ["Ga", 0.3333, 0.6667, 0.2146], ["Ga", 0.3333, 0.1667, 0.2146], ["Ga", 0.5, 0.5, 0.2146], ["Ga", 0.6667, 0.8333, 0.2146], ["Ga", 0.5, 0.0, 0.2146], ["Ga", 0.6667, 0.3333, 0.2146], ["Ga", 0.8333, 0.6667, 0.2146], ["Ga", 0.8333, 0.1667, 0.2146], ["N", 0.1667, 0.6667, 0.2278], ["N", 0.3333, 1.0, 0.2278], ["N", 0.1667, 0.1667, 0.2278], ["N", 0.3333, 0.5, 0.2278], ["N", 0.5, 0.8333, 0.2278], ["N", 0.5, 0.3333, 0.2278], ["N", 0.6667, 0.6667, 0.2278], ["N", 0.8333, 1.0, 0.2278], ["N", 0.6667, 0.1667, 0.2278], ["N", 0.8333, 0.5, 0.2278], ["N", 0.0, 0.8333, 0.2278], ["N", 1.0, 0.3333, 0.2278], ["H", 0.3333, 1.0, 0.2489], ["H", 0.1667, 0.1667, 0.2489], ["H", 0.3333, 0.5, 0.2489], ["H", 0.5, 0.8333, 0.2489], ["H", 0.6667, 0.6667, 0.2489], ["H", 0.6667, 0.1667, 0.2489], ["H", 0.8333, 0.5, 0.2489], ["H", 0.0, 0.8333, 0.2489], ["H", 1.0, 0.3333, 0.2489], ["O", 0.0201, 0.4995, 0.961], ["O", 0.7302, 0.6249, 0.9085], ["Ho", 0.7206, 0.2055, 0.8493], ["Ca", 0.1972, 0.1788, 0.6425], ["O", 0.3246, 0.6616, 0.6698], ["O", 0.68, 0.3772, 0.8557], ["Ho", 0.2325, 0.0926, 0.7717], ["Ho", 0.8809, 0.3059, 0.7068], ["Ho", 0.1742, 0.6789, 0.9346], ["Ho", 0.3785, 0.0047, 0.7107], ["Ho", 0.6116, 0.903, 0.9439], ["O", 0.1239, 0.4245, 0.8189], ["Ho", 0.1941, 0.6164, 0.7055], ["O", 0.2244, 0.8016, 0.7256], ["O", 0.2528, 0.0819, 0.904], ["O", 0.7214, 0.8193, 0.9639], ["O", 0.4996, 0.0025, 0.9617], ["O", 0.1634, 0.2509, 0.8505], ["O", 0.1613, 0.8414, 0.9608], ["O", 0.7531, 0.3645, 0.9186], ["O", 0.4543, 0.6718, 0.8452], ["Ho", 0.6265, 0.8568, 0.8241], ["O", 0.2905, 0.3484, 0.9025], ["O", 0.6673, 0.6885, 0.8035], ["Ca", 0.8137, 0.8317, 0.6415], ["Ho", 0.9218, 0.0236, 0.746], ["Ho", 0.0097, 0.15, 0.8153], ["O", 0.0304, 0.0061, 0.9614], ["O", 0.6748, 0.4983, 0.764], ["O", 0.7205, 0.8323, 0.7418], ["O", 0.4257, 0.6914, 0.7235], ["O", 0.8395, 0.0926, 0.7099], ["O", 0.5013, 0.5041, 0.9619], ["Ho", 0.5718, 0.6283, 0.758], ["Ho", 0.6487, 0.466, 0.9393], ["Ho", 0.6131, 0.3534, 0.7284], ["O", 0.6761, 0.3177, 0.6203], ["O", 0.1645, 0.3266, 0.6168], ["O", 0.9648, 0.935, 0.9056], ["Ho", 0.6255, 0.912, 0.7096], ["Ho", 0.3337, 0.4909, 0.9369], ["Ca", 0.8448, 0.4844, 0.6465], ["O", 0.7879, 0.3299, 0.7465], ["O", 0.3643, 0.6889, 0.9592], ["O", 0.5496, 0.9833, 0.8534], ["O", 0.263, 0.0414, 0.8464], ["O", 0.6984, 0.3301, 0.6873], ["O", 0.4892, 0.999, 0.6184], ["Ho", 0.3889, 0.9785, 0.8234], ["Ho", 0.0731, 0.588, 0.8251], ["O", 0.6286, 0.7803, 0.673], ["O", 0.3393, 0.139, 0.6792], ["Ho", 0.8452, 0.5311, 0.8832], ["O", 0.2693, 0.3784, 0.6741], ["O", 0.016, 0.4816, 0.6767], ["O", 0.5249, 0.9112, 0.7931], ["O", 0.3639, 0.1791, 0.6185], ["Ho", 0.7836, 0.8159, 0.8826], ["Ho", 0.897, 0.3079, 0.9373], ["O", 0.8115, 0.6044, 0.9656], ["Ho", 0.1706, 0.4901, 0.6423], ["O", 0.8834, 0.5804, 0.8076], ["O", 0.7918, 0.1233, 0.9617], ["O", 0.9302, 0.188, 0.7716], ["Ho", 0.3472, 0.789, 0.7641], ["Ho", 0.6462, 0.4259, 0.8125], ["Ho", 0.3496, 0.4809, 0.8188], ["O", 0.0113, 0.5028, 0.6175], ["O", 0.3715, 0.5792, 0.778], ["O", 0.7959, 0.1223, 0.8185], ["Ho", 0.9303, 0.7977, 0.9416], ["Ho", 0.1341, 0.4091, 0.7705], ["Ho", 0.4575, 0.5836, 0.6879], ["O", 0.4074, 0.1834, 0.7382], ["O", 0.8217, 0.6543, 0.6214], ["O", 0.9851, 0.2381, 0.9059], ["Ho", 0.5133, 0.1646, 0.648], ["O", 0.0921, 0.4194, 0.7275], ["O", 0.236, 0.7728, 0.8479], ["O", 0.0075, 0.9992, 0.6207], ["O", 0.9591, 0.4356, 0.8621], ["O", 0.2491, 0.5792, 0.9036], ["O", 0.155, 0.3258, 0.9586], ["O", 0.6014, 0.2055, 0.8086], ["O", 0.0186, 0.6985, 0.9109], ["Ho", 0.3382, 0.2398, 0.8669], ["O", 0.005, 0.9729, 0.7883], ["O", 0.5095, 0.9877, 0.6774], ["O", 0.8383, 0.9207, 0.8412], ["O", 0.1279, 0.0843, 0.7321], ["Ho", 0.695, 0.1314, 0.7767], ["O", 0.4908, 0.461, 0.7191], ["Ho", 0.144, 0.8786, 0.8792], ["Ho", 0.3407, 0.0245, 0.9394], ["Ho", 0.4085, 0.7805, 0.8784], ["O", 0.5355, 0.9998, 0.7394], ["O", 0.3378, 0.6591, 0.6161], ["Ho", 0.1117, 0.1489, 0.9254], ["Ho", 0.124, 0.3878, 0.8766], ["O", 0.6107, 0.8427, 0.9016], ["O", 0.4519, 0.3724, 0.8307], ["O", 0.9258, 0.7346, 0.8585], ["O", 0.2168, 0.2715, 0.7878], ["O", 0.6639, 0.8538, 0.6164], ["O", 0.3709, 0.2059, 0.961], ["Ca", 0.9115, 0.558, 0.763], ["Ho", 0.2888, 0.2566, 0.7084], ["O", 0.2805, 0.9311, 0.7844], ["Ho", 0.4916, 0.8324, 0.6429], ["Ho", 0.8882, 0.7861, 0.8156], ["O", 0.3157, 0.8665, 0.9077], ["O", 0.1252, 0.6068, 0.7782]]}, "structure_after_r2scan": {"lattice_angstrom": [[9.567, 5.524, 0.0], [-9.567, 5.524, 0.0], [0.0, 0.0, 48.405]], "sites_fractional": [["Ga", 0.9969, 0.4985, 0.5814], ["Ga", 0.165, 0.8321, 0.5735], ["Ga", 0.0011, 0.0006, 0.5837], ["Ga", 0.1653, 0.3296, 0.5805], ["Ga", 0.3328, 0.6659, 0.58], ["Ga", 0.3341, 0.1665, 0.5821], ["Ga", 0.4998, 0.4995, 0.5734], ["Ga", 0.6616, 0.8344, 0.5803], ["Ga", 0.4971, 0.9971, 0.5817], ["Ga", 0.6677, 0.332, 0.5839], ["Ga", 0.8301, 0.661, 0.5845], ["Ga", 0.8328, 0.1655, 0.5735], ["N", 0.1643, 0.6641, 0.5662], ["N", 0.3331, 0.0004, 0.5666], ["N", 0.1667, 0.1634, 0.5672], ["N", 0.3315, 0.498, 0.5659], ["N", 0.4965, 0.8335, 0.5659], ["N", 0.5022, 0.3322, 0.5672], ["N", 0.668, 0.6684, 0.5672], ["N", 0.8345, 0.9985, 0.5668], ["N", 0.664, 0.165, 0.5672], ["N", 0.83, 0.4978, 0.5678], ["N", 0.9953, 0.8303, 0.568], ["N", 0.0001, 0.3336, 0.5662], ["Ga", 0.1662, 0.665, 0.5257], ["Ga", 0.3348, 0.0016, 0.526], ["Ga", 0.1665, 0.1656, 0.5272], ["Ga", 0.3319, 0.4997, 0.5256], ["Ga", 0.4996, 0.8338, 0.5264], ["Ga", 0.5006, 0.3315, 0.5263], ["Ga", 0.6689, 0.6685, 0.5263], ["Ga", 0.8341, 0.9986, 0.5261], ["Ga", 0.6647, 0.1668, 0.5263], ["Ga", 0.8324, 0.4998, 0.5276], ["Ga", 0.9971, 0.8329, 0.5267], ["Ga", 0.0014, 0.335, 0.5258], ["N", 0.0, 0.5, 0.5128], ["N", 0.1667, 0.8333, 0.5128], ["N", 0.0, 0.0, 0.5128], ["N", 0.1667, 0.3333, 0.5128], ["N", 0.3333, 0.6667, 0.5128], ["N", 0.3333, 0.1667, 0.5128], ["N", 0.5, 0.5, 0.5128], ["N", 0.6667, 0.8333, 0.5128], ["N", 0.5, 0.0, 0.5128], ["N", 0.6667, 0.3333, 0.5128], ["N", 0.8333, 0.6667, 0.5128], ["N", 0.8333, 0.1667, 0.5128], ["Ga", 0.0, 0.5, 0.4723], ["Ga", 0.1667, 0.8333, 0.4723], ["Ga", 0.0, 0.0, 0.4723], ["Ga", 0.1667, 0.3333, 0.4723], ["Ga", 0.3333, 0.6667, 0.4723], ["Ga", 0.3333, 0.1667, 0.4723], ["Ga", 0.5, 0.5, 0.4723], ["Ga", 0.6667, 0.8333, 0.4723], ["Ga", 0.5, 0.0, 0.4723], ["Ga", 0.6667, 0.3333, 0.4723], ["Ga", 0.8333, 0.6667, 0.4723], ["Ga", 0.8333, 0.1667, 0.4723], ["N", 0.1667, 0.6667, 0.4591], ["N", 0.3333, 1.0, 0.4591], ["N", 0.1667, 0.1667, 0.4591], ["N", 0.3333, 0.5, 0.4591], ["N", 0.5, 0.8333, 0.4591], ["N", 0.5, 0.3333, 0.4591], ["N", 0.6667, 0.6667, 0.4591], ["N", 0.8333, 1.0, 0.4591], ["N", 0.6667, 0.1667, 0.4591], ["N", 0.8333, 0.5, 0.4591], ["N", 0.0, 0.8333, 0.4591], ["N", 1.0, 0.3333, 0.4591], ["Ga", 0.1667, 0.6667, 0.4187], ["Ga", 0.3333, 1.0, 0.4187], ["Ga", 0.1667, 0.1667, 0.4187], ["Ga", 0.3333, 0.5, 0.4187], ["Ga", 0.5, 0.8333, 0.4187], ["Ga", 0.5, 0.3333, 0.4187], ["Ga", 0.6667, 0.6667, 0.4187], ["Ga", 0.8333, 1.0, 0.4187], ["Ga", 0.6667, 0.1667, 0.4187], ["Ga", 0.8333, 0.5, 0.4187], ["Ga", 0.0, 0.8333, 0.4187], ["Ga", 1.0, 0.3333, 0.4187], ["N", 0.0, 0.5, 0.4055], ["N", 0.1667, 0.8333, 0.4055], ["N", 0.0, 0.0, 0.4055], ["N", 0.1667, 0.3333, 0.4055], ["N", 0.3333, 0.6667, 0.4055], ["N", 0.3333, 0.1667, 0.4055], ["N", 0.5, 0.5, 0.4055], ["N", 0.6667, 0.8333, 0.4055], ["N", 0.5, 0.0, 0.4055], ["N", 0.6667, 0.3333, 0.4055], ["N", 0.8333, 0.6667, 0.4055], ["N", 0.8333, 0.1667, 0.4055], ["Ga", 0.0, 0.5, 0.365], ["Ga", 0.1667, 0.8333, 0.365], ["Ga", 0.0, 0.0, 0.365], ["Ga", 0.1667, 0.3333, 0.365], ["Ga", 0.3333, 0.6667, 0.365], ["Ga", 0.3333, 0.1667, 0.365], ["Ga", 0.5, 0.5, 0.365], ["Ga", 0.6667, 0.8333, 0.365], ["Ga", 0.5, 0.0, 0.365], ["Ga", 0.6667, 0.3333, 0.365], ["Ga", 0.8333, 0.6667, 0.365], ["Ga", 0.8333, 0.1667, 0.365], ["N", 0.1667, 0.6667, 0.3518], ["N", 0.3333, 1.0, 0.3518], ["N", 0.1667, 0.1667, 0.3518], ["N", 0.3333, 0.5, 0.3518], ["N", 0.5, 0.8333, 0.3518], ["N", 0.5, 0.3333, 0.3518], ["N", 0.6667, 0.6667, 0.3518], ["N", 0.8333, 1.0, 0.3518], ["N", 0.6667, 0.1667, 0.3518], ["N", 0.8333, 0.5, 0.3518], ["N", 0.0, 0.8333, 0.3518], ["N", 1.0, 0.3333, 0.3518], ["H", 0.3333, 1.0, 0.3307], ["H", 0.1667, 0.1667, 0.3307], ["H", 0.3333, 0.5, 0.3307], ["H", 0.5, 0.8333, 0.3307], ["H", 0.6667, 0.6667, 0.3307], ["H", 0.6667, 0.1667, 0.3307], ["H", 0.8333, 0.5, 0.3307], ["H", 0.0, 0.8333, 0.3307], ["H", 1.0, 0.3333, 0.3307], ["Ga", 0.0051, 0.5003, 0.9987], ["Ga", 0.1633, 0.8351, 0.9995], ["Ga", 0.0073, 0.0048, 0.9976], ["Ga", 0.1633, 0.3303, 0.9966], ["Ga", 0.3375, 0.6721, 0.9971], ["Ga", 0.3463, 0.1806, 0.9977], ["Ga", 0.4968, 0.5059, 0.999], ["Ga", 0.6807, 0.8311, 0.0002], ["Ga", 0.4948, 0.0003, 0.9986], ["Ga", 0.6673, 0.3338, 0.008], ["Ga", 0.8257, 0.6555, 0.0014], ["Ga", 0.8279, 0.1585, 0.9987], ["N", 0.1699, 0.6702, 0.0121], ["N", 0.3314, 0.0041, 0.0124], ["N", 0.1743, 0.1712, 0.0117], ["N", 0.3277, 0.5007, 0.0119], ["N", 0.5079, 0.8366, 0.0113], ["N", 0.5049, 0.3434, 0.0143], ["N", 0.6642, 0.6617, 0.0146], ["N", 0.8413, 0.0028, 0.0133], ["N", 0.6634, 0.1638, 0.0133], ["N", 0.8393, 0.497, 0.0145], ["N", 0.9938, 0.8299, 0.0123], ["N", 0.9964, 0.3286, 0.0117], ["Ga", 0.1678, 0.6674, 0.0527], ["Ga", 0.3329, 0.0009, 0.0528], ["Ga", 0.1675, 0.1676, 0.0523], ["Ga", 0.3315, 0.5, 0.0525], ["Ga", 0.5009, 0.8332, 0.0523], ["Ga", 0.4981, 0.3346, 0.0545], ["Ga", 0.6657, 0.6658, 0.0541], ["Ga", 0.8351, 0.0004, 0.0532], ["Ga", 0.6663, 0.1639, 0.0542], ["Ga", 0.8364, 0.5016, 0.0547], ["Ga", 0.9994, 0.8339, 0.0529], ["Ga", 1.0, 0.3325, 0.0524], ["N", 0.0, 0.5, 0.0669], ["N", 0.1667, 0.8333, 0.0669], ["N", 0.0, 0.0, 0.0669], ["N", 0.1667, 0.3333, 0.0669], ["N", 0.3333, 0.6667, 0.0669], ["N", 0.3333, 0.1667, 0.0669], ["N", 0.5, 0.5, 0.0669], ["N", 0.6667, 0.8333, 0.0669], ["N", 0.5, 0.0, 0.0669], ["N", 0.6667, 0.3333, 0.0669], ["N", 0.8333, 0.6667, 0.0669], ["N", 0.8333, 0.1667, 0.0669], ["Ga", 0.0, 0.5, 0.1073], ["Ga", 0.1667, 0.8333, 0.1073], ["Ga", 0.0, 0.0, 0.1073], ["Ga", 0.1667, 0.3333, 0.1073], ["Ga", 0.3333, 0.6667, 0.1073], ["Ga", 0.3333, 0.1667, 0.1073], ["Ga", 0.5, 0.5, 0.1073], ["Ga", 0.6667, 0.8333, 0.1073], ["Ga", 0.5, 0.0, 0.1073], ["Ga", 0.6667, 0.3333, 0.1073], ["Ga", 0.8333, 0.6667, 0.1073], ["Ga", 0.8333, 0.1667, 0.1073], ["N", 0.1667, 0.6667, 0.1205], ["N", 0.3333, 1.0, 0.1205], ["N", 0.1667, 0.1667, 0.1205], ["N", 0.3333, 0.5, 0.1205], ["N", 0.5, 0.8333, 0.1205], ["N", 0.5, 0.3333, 0.1205], ["N", 0.6667, 0.6667, 0.1205], ["N", 0.8333, 1.0, 0.1205], ["N", 0.6667, 0.1667, 0.1205], ["N", 0.8333, 0.5, 0.1205], ["N", 0.0, 0.8333, 0.1205], ["N", 1.0, 0.3333, 0.1205], ["Ga", 0.1667, 0.6667, 0.161], ["Ga", 0.3333, 1.0, 0.161], ["Ga", 0.1667, 0.1667, 0.161], ["Ga", 0.3333, 0.5, 0.161], ["Ga", 0.5, 0.8333, 0.161], ["Ga", 0.5, 0.3333, 0.161], ["Ga", 0.6667, 0.6667, 0.161], ["Ga", 0.8333, 1.0, 0.161], ["Ga", 0.6667, 0.1667, 0.161], ["Ga", 0.8333, 0.5, 0.161], ["Ga", 0.0, 0.8333, 0.161], ["Ga", 1.0, 0.3333, 0.161], ["N", 0.0, 0.5, 0.1742], ["N", 0.1667, 0.8333, 0.1742], ["N", 0.0, 0.0, 0.1742], ["N", 0.1667, 0.3333, 0.1742], ["N", 0.3333, 0.6667, 0.1742], ["N", 0.3333, 0.1667, 0.1742], ["N", 0.5, 0.5, 0.1742], ["N", 0.6667, 0.8333, 0.1742], ["N", 0.5, 0.0, 0.1742], ["N", 0.6667, 0.3333, 0.1742], ["N", 0.8333, 0.6667, 0.1742], ["N", 0.8333, 0.1667, 0.1742], ["Ga", 0.0, 0.5, 0.2146], ["Ga", 0.1667, 0.8333, 0.2146], ["Ga", 0.0, 0.0, 0.2146], ["Ga", 0.1667, 0.3333, 0.2146], ["Ga", 0.3333, 0.6667, 0.2146], ["Ga", 0.3333, 0.1667, 0.2146], ["Ga", 0.5, 0.5, 0.2146], ["Ga", 0.6667, 0.8333, 0.2146], ["Ga", 0.5, 0.0, 0.2146], ["Ga", 0.6667, 0.3333, 0.2146], ["Ga", 0.8333, 0.6667, 0.2146], ["Ga", 0.8333, 0.1667, 0.2146], ["N", 0.1667, 0.6667, 0.2278], ["N", 0.3333, 1.0, 0.2278], ["N", 0.1667, 0.1667, 0.2278], ["N", 0.3333, 0.5, 0.2278], ["N", 0.5, 0.8333, 0.2278], ["N", 0.5, 0.3333, 0.2278], ["N", 0.6667, 0.6667, 0.2278], ["N", 0.8333, 1.0, 0.2278], ["N", 0.6667, 0.1667, 0.2278], ["N", 0.8333, 0.5, 0.2278], ["N", 0.0, 0.8333, 0.2278], ["N", 1.0, 0.3333, 0.2278], ["H", 0.3333, 1.0, 0.2489], ["H", 0.1667, 0.1667, 0.2489], ["H", 0.3333, 0.5, 0.2489], ["H", 0.5, 0.8333, 0.2489], ["H", 0.6667, 0.6667, 0.2489], ["H", 0.6667, 0.1667, 0.2489], ["H", 0.8333, 0.5, 0.2489], ["H", 0.0, 0.8333, 0.2489], ["H", 1.0, 0.3333, 0.2489], ["O", 0.0092, 0.4995, 0.9606], ["O", 0.7043, 0.6217, 0.9083], ["Ho", 0.7048, 0.2281, 0.8489], ["Ca", 0.1874, 0.1765, 0.6428], ["O", 0.3123, 0.657, 0.6702], ["O", 0.6593, 0.3947, 0.8546], ["Ho", 0.2015, 0.0834, 0.7713], ["Ho", 0.8627, 0.3077, 0.7093], ["Ho", 0.1569, 0.6822, 0.9341], ["Ho", 0.3664, 0.001, 0.7116], ["Ho", 0.6052, 0.9111, 0.9446], ["O", 0.1591, 0.4723, 0.8271], ["Ho", 0.1839, 0.6113, 0.7073], ["O", 0.2142, 0.798, 0.7261], ["O", 0.2193, 0.0804, 0.9047], ["O", 0.7186, 0.8255, 0.9633], ["O", 0.4775, 0.9929, 0.9609], ["O", 0.0988, 0.2153, 0.8539], ["O", 0.1502, 0.8407, 0.9614], ["O", 0.734, 0.3691, 0.9175], ["O", 0.4838, 0.7105, 0.8511], ["Ho", 0.622, 0.8998, 0.8283], ["O", 0.261, 0.3489, 0.9008], ["O", 0.6232, 0.6588, 0.8045], ["Ca", 0.8028, 0.828, 0.6424], ["Ho", 0.9005, 0.027, 0.7472], ["Ho", 0.978, 0.1245, 0.8163], ["O", 0.0315, 0.0096, 0.9599], ["O", 0.6615, 0.5033, 0.7623], ["O", 0.7011, 0.8338, 0.743], ["O", 0.4135, 0.682, 0.7227], ["O", 0.8175, 0.0944, 0.712], ["O", 0.482, 0.509, 0.9613], ["Ho", 0.5508, 0.6251, 0.7567], ["Ho", 0.6228, 0.4582, 0.9397], ["Ho", 0.5926, 0.3515, 0.729], ["O", 0.6648, 0.314, 0.6211], ["O", 0.1642, 0.3299, 0.6173], ["O", 0.9213, 0.9297, 0.9059], ["Ho", 0.6088, 0.9078, 0.7106], ["Ho", 0.3135, 0.4918, 0.9354], ["Ca", 0.8358, 0.479, 0.6476], ["O", 0.7525, 0.3133, 0.7477], ["O", 0.3439, 0.6842, 0.9587], ["O", 0.5345, 0.0025, 0.8551], ["O", 0.2392, 0.0424, 0.8465], ["O", 0.6884, 0.3331, 0.6887], ["O", 0.4832, 0.9959, 0.619], ["Ho", 0.37, 0.9863, 0.8244], ["Ho", 0.0574, 0.6006, 0.8277], ["O", 0.6161, 0.7795, 0.6736], ["O", 0.3296, 0.137, 0.6795], ["Ho", 0.8234, 0.5366, 0.8832], ["O", 0.25, 0.3741, 0.6756], ["O", 0.008, 0.4738, 0.6781], ["O", 0.5015, 0.911, 0.7954], ["O", 0.353, 0.1719, 0.6191], ["Ho", 0.7435, 0.8033, 0.8822], ["Ho", 0.8729, 0.3137, 0.937], ["O", 0.7914, 0.5993, 0.965], ["Ho", 0.1598, 0.4866, 0.6437], ["O", 0.8565, 0.5714, 0.8078], ["O", 0.7821, 0.1267, 0.9613], ["O", 0.9009, 0.1826, 0.7738], ["Ho", 0.3254, 0.791, 0.7663], ["Ho", 0.6166, 0.4284, 0.8122], ["Ho", 0.388, 0.5477, 0.8207], ["O", 0.0007, 0.4953, 0.6183], ["O", 0.3529, 0.5812, 0.7772], ["O", 0.7772, 0.1277, 0.8208], ["Ho", 0.9052, 0.7971, 0.9409], ["Ho", 0.1259, 0.4141, 0.7762], ["Ho", 0.444, 0.5789, 0.6876], ["O", 0.3859, 0.1772, 0.7385], ["O", 0.815, 0.6525, 0.6217], ["O", 0.9648, 0.2544, 0.9063], ["Ho", 0.5002, 0.1576, 0.6485], ["O", 0.054, 0.4415, 0.7351], ["O", 0.2265, 0.785, 0.8492], ["O", 0.9968, 0.9975, 0.621], ["O", 0.9289, 0.4323, 0.8607], ["O", 0.2325, 0.5878, 0.9024], ["O", 0.1507, 0.3224, 0.9583], ["O", 0.5827, 0.2108, 0.8091], ["O", 0.9979, 0.7021, 0.9111], ["Ho", 0.2944, 0.2381, 0.865], ["O", 0.9737, 0.9554, 0.7877], ["O", 0.4935, 0.9827, 0.6779], ["O", 0.8185, 0.913, 0.8402], ["O", 0.1041, 0.0838, 0.7319], ["Ho", 0.672, 0.1302, 0.7769], ["O", 0.4677, 0.4539, 0.7194], ["Ho", 0.123, 0.8812, 0.8791], ["Ho", 0.3156, 0.0265, 0.9397], ["Ho", 0.3931, 0.7943, 0.8803], ["O", 0.5145, 0.9902, 0.7404], ["O", 0.3259, 0.6575, 0.6169], ["Ho", 0.0753, 0.147, 0.9227], ["Ho", 0.1026, 0.3935, 0.8742], ["O", 0.593, 0.8514, 0.903], ["O", 0.4194, 0.3818, 0.8315], ["O", 0.9119, 0.733, 0.8573], ["O", 0.1739, 0.2478, 0.7886], ["O", 0.651, 0.8449, 0.617], ["O", 0.4165, 0.2238, 0.962], ["Ca", 0.8978, 0.5379, 0.7641], ["Ho", 0.2732, 0.2482, 0.7086], ["O", 0.2632, 0.9336, 0.7853], ["Ho", 0.48, 0.8275, 0.6439], ["Ho", 0.8508, 0.7693, 0.8146], ["O", 0.2933, 0.8743, 0.9083], ["O", 0.1122, 0.6106, 0.7837]]}, "definitions": "The barrier for holes is the channel's valence edge less the insulator's, and that for electrons is the insulator's conduction edge less the channel's. By our own rule, the glass's valence edge passes over one filled level for every 20 anions, which in oxides usually puts it 0.2 to 0.7 eV under the highest, and with nitrogen can put it further. Its conduction edge passes over up to as many empty levels that are spread over fewer than ten atoms.", "run_times": ["r²SCAN and HSE06 on the channel's crystal in our DFT code (4 atoms): 11 s on 16 vCPUs (Intel Xeon).", "melt, quench and vibrations of the glass with PET-MAD, 6 runs (98 atoms): 780 to 1,859 s each on 4 vCPUs (AMD EPYC, Intel Xeon).", "r²SCAN relaxation of the glass in our DFT code, 6 runs (98 atoms): 123 to 684 s each on 16 vCPUs (AMD EPYC).", "levels of the glass in our DFT code, once with HSE06 and twice with dielectric-dependent PBE0, 6 runs (98 atoms): 219 to 588 s each on 16 vCPUs (AMD EPYC, Intel Xeon).", "melt and quench of the insulator on the channel with PET-MAD, 10 runs (280 atoms): 613 to 1,698 s each on 16 vCPUs (AMD EPYC, Intel Xeon).", "r²SCAN relaxation of the stack in our DFT code, 10 runs (370 atoms): 505 to 1,003 s each on 16 vCPUs (AMD EPYC, Intel Xeon)."]}